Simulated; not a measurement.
{"formula": "Sc2Cu2P3", "space_group": "C2/m", "property": "electric field gradients and quadrupole couplings", "method": {"name": "r²SCAN", "program": "dft", "known_error": "In our tests on 74 crystals, 83 quadrupole couplings of various elements lay typically 10% from the measured ones, and within 25% four times in five, though small ones can be far off."}, "notes": ["The gradients are for atoms at rest. Vzz is the tensor's principal value of largest size. A coupling is the size of eQVzz/h, for the isotope's tabulated quadrupole moment Q (Stone, IAEA, INDC(NDS)-0833, 2021). A site's number counts its element's sites in the structure's order."], "caution": "Some of these results are doubtful; see the notes after them.", "structure": {"cell": {"a": 13.825, "b": 3.791, "c": 10.386, "beta": 125.17}, "sites": [["Sc", "4i", 0.1092, 0, 0.4487], ["Sc", "4i", 0.2365, 0, 0.8395], ["Cu", "4i", 0.0843, 0, 0.1578], ["Cu", "4i", 0.4514, 0, 0.1844], ["P", "4i", 0.123, 0, 0.9725], ["P", "4i", 0.3366, 0, 0.6819], ["P", "4i", 0.4178, 0, 0.3775]], "relaxed_in": "r²SCAN", "starting_structure": "a calculated one from the Alexandria database"}, "values": {"sites": {"Sc1": {"Vzz_1e21_V_per_m2": -1.55, "asymmetry": 0.85, "isotope": "45Sc", "quadrupole_coupling_size_MHz": 8.23, "highest_NQR_line_MHz": 1.63}, "Sc2": {"Vzz_1e21_V_per_m2": -1.94, "asymmetry": 0.02, "isotope": "45Sc", "quadrupole_coupling_size_MHz": 10.3, "highest_NQR_line_MHz": 2.21}, "Cu1": {"Vzz_1e21_V_per_m2": 1.48, "asymmetry": 0.34, "Vzz_axis": "along a", "isotope": "63Cu", "quadrupole_coupling_size_MHz": 7.89, "highest_NQR_line_MHz": 4.02}, "Cu2": {"Vzz_1e21_V_per_m2": 1.48, "asymmetry": 0.37, "Vzz_axis": "along a", "isotope": "63Cu", "quadrupole_coupling_size_MHz": 7.87, "highest_NQR_line_MHz": 4.02}, "P1": {"Vzz_1e21_V_per_m2": 2.35, "asymmetry": 0.21}, "P2": {"Vzz_1e21_V_per_m2": 1.91, "asymmetry": 0.94}, "P3": {"Vzz_1e21_V_per_m2": 8.22, "asymmetry": 0.04}}}, "ground_state": {"method": "r²SCAN", "program": "dft", "energy_above_hull_meV_per_atom": 34, "magnetic_order": "none"}, "notes_on_the_results": {"notes": ["By Löwdin's projections, Cu1's d orbitals hold 9.70 electrons, and dxy + dx²−y² − (dxz + dyz)/2 − dz² is +0.02, with z along the axis of Vzz; Cu2's d orbitals hold 9.70 electrons, and dxy + dx²−y² − (dxz + dyz)/2 − dz² is −0.01, with z along the axis of Vzz. These counts move charge from anions to cations, so they compare only between sites with like neighbours, and to about 0.03 electron. A positive imbalance makes Vzz more positive, but uneven p orbitals, which aren't counted, often outweigh it.", "At Sc1, Sc2, P1, P2 and P3, a coarser mesh of k-points may change the gradient by up to a quarter, or by 0.04 × 10²¹ V/m² where it is small.", "Where the asymmetry is near 1, Vzz's sign and axis say little."]}, "run_times": {"this_property": ["r²SCAN single point with electric field gradients, 2 runs (14 atoms): 20 s (432 k-points) and 31 s (882 k-points) on 16 vCPUs (AMD EPYC).", "r²SCAN single point (14 atoms, 432 k-points): 14 s on 16 vCPUs (AMD EPYC).", "Together these used 17 vCPU-minutes."]}}